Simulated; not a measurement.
{"formula": "KCuUTe3", "space_group": "Cmcm", "property": "magnetic ground state among collinear orders", "method": {"name": "r²SCAN+rVV10", "program": "dft", "known_error": "On compounds of Ce, Yb and the actinides in our tests, it told rightly whether a magnet has a net moment or is an antiferromagnet in 29 of 41, and gave moments to 30 of 43 that have no magnetic order. Its competing phases and elements may have used any of our builds. Put on one zero, their energies agreed within 0.13 meV per atom in nine of ten, but about one magnetic run in fifty ended in another state."}, "notes": ["The moments are spins alone, and a site's is that within a sphere whose radius is about 0.4 of its atom's shortest bond.", "A label such as Te1 counts that element's sites, in the structure's order.", "The values with spin–orbit coupling rest on a further run, with no atom moved and the spins started along c. All the others leave it out. A small change in an actinide's spin doesn't show that the coupling matters little.", "A partly filled 5f shell has several states in r²SCAN, and a calculation can end in one that is up to 0.1 eV per atom above the lowest, with another gap and another ranking of the magnetic orders.", "The moments on uranium are the spins alone, without the orbital moment, which opposes the spin and is usually as large or larger. The real moments on uranium, and their order, may be quite different, or they may vanish.", "With moments on an open 5f shell, the gap in r²SCAN+rVV10 was typically one to two thirds of HSE06's in our tests, both without spin–orbit coupling, which may narrow them."], "caution": "Some of these results are doubtful; see the notes after them.", "values": {"magnetic_order": "antiferromagnetic", "kind_of_order_is_decided_in_this_method": true, "net_moment_μB_per_formula_unit": 0.0, "site_moments_μB": {"U": [2.18, -2.18], "Te1": [0.05, -0.05]}, "with_spin_orbit": {"sizes_of_spin_moments_μB": {"U": 2.03}}, "without_it_on_the_same_k_points": {"sizes_of_spin_moments_μB": {"U": 2.18}}, "list_of_orders": [{"order": "the ground state's order (spins opposed in all of the U–U pairs at 4.32 Å, none at 5.70 Å and half at 7.96 Å)", "energy_meV_per_magnetic_atom": -7.7}, {"order": "spins opposed in none of the U–U pairs at 4.32 Å, half at 5.70 Å and all at 7.96 Å", "energy_meV_per_magnetic_atom": -5.8}, {"order": "spins opposed in all of the U–U pairs at 4.32 Å, half at 5.70 Å and half at 7.96 Å", "energy_meV_per_magnetic_atom": -4.1}, {"order": "spins opposed in none of the U–U pairs at 4.32 Å, none at 5.70 Å and all at 7.96 Å", "energy_meV_per_magnetic_atom": -0.9}, {"order": "parallel spins", "energy_meV_per_magnetic_atom": 0}]}, "structure": {"cell": {"a": 4.321, "b": 15.327, "c": 11.408}, "sites": [["K", "4c", 0, 0.2527, 0.25], ["Cu", "4c", 0, 0.533, 0.25], ["U", "4a", 0, 0, 0], ["Te", "4c", 0, 0.9321, 0.25], ["Te", "8f", 0, 0.3664, 0.5657]], "relaxed_in": "r²SCAN+rVV10", "starting_structure": "a calculated one from the Alexandria database"}, "ground_state": {"method": "r²SCAN+rVV10", "program": "dft", "energy_above_hull_meV_per_atom": 0}, "notes_on_the_results": {"notes": ["By their coarse meshes of k-points, the list's energies can be several meV off.", "Spins are opposed in all of the U–U pairs at 4.32 Å and in none at 5.70 Å. The spins form alternating (110) layers, 4.2 Å apart.", "This is the lowest state found from ten collinear starts. The list's distances and energies, per U, are from rougher runs with fewer k-points, on the structure relaxed from parallel spins. With the full k-points, and relaxed only where that promised a gain, this state lies 7.7 meV per U below parallel spins. Relaxing this order promised next to no gain, so its structure is the one to which the parallel start relaxed. The list leaves out further states, from −0.3 up. In the list, the state at −5.8 is a metal.", "The ground state's band edges weren't searched for again with spin–orbit coupling, so its gap with that may be too wide."]}}